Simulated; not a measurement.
{"material": "amorphous Mg₀.₇Sc₀.₃O₁.₁₅ on monolayer WSe₂", "family": "amorphous insulators on monolayer channels", "design": {"channel": "WSe2", "host": "Mg", "guest": "Sc", "share": 0.3, "nitrogen": 0}, "what": "one periodic stack of amorphous Mg₀.₇Sc₀.₃O₁.₁₅ and monolayer WSe₂, with two interfaces", "formula": "Mg47Sc20W12H8O81Se24", "method": "A stack is periodic, with one perfect trigonal prismatic sheet of 12 formula units between the two faces of a film of the insulator. The film was melted and quenched alone by the learned potential PET-MAD, with every mass set to 25 u, and four hydrogens on each face, which extra anions balance (two H₂O in an oxide). Restraints kept it within 21 Å, the anions apart, and each hydrogen on an anion near its face. That potential, with D3's dispersion, laid the sheet on the film and set the stack's height. Then r²SCAN+rVV10 relaxed its atoms for up to about eight steps at Γ, and r²SCAN at one other k-point lined up the sheet and the film's middle by the potentials at their atoms. The insulator's edges are medians over 6 cells of the glass alone, which PET-MAD quenched and r²SCAN relaxed. They are from PBE0 with 1/ε∞ of exact exchange, in one snapshot of PET-MAD's zero-point and 300 K vibrations. The sheet is cut from the 2H crystal, as r²SCAN+rVV10 relaxes that. Its edges are the free sheet's in HSE06, each moved as spin–orbit coupling moves r²SCAN's. The code is our DFT code, but for the crystal, the spin–orbit shifts and the glass's ε∞, which are VASP's.", "check_against_measurements": {"summary": "This method failed its check, against 20 barriers for holes by photoemission on MoS₂ and WS₂ of one or more layers. A change of insulator was 1.31 eV off (root mean square), where 0.5 was allowed and predicting no change gives 1.28. The values were 1.0 eV off, and the worst, one each of TiO₂ and ZnO, 2.5 eV. Three changes of channel on silica were 0.95 eV off, against 0.57. Six conduction edges by internal photoemission were from 0.4 eV too low to 1.4 eV too high. These figures are from before hydrogen was tethered to the anions in the melt. The channel's gap, which the barrier for electrons subtracts, is unchecked, as are the density, the permittivity and the bonds.", "properties": {}}, "caveats": ["The barriers rest on the dipoles of the film's faces, which the potential and the assumed amount of hydrogen set, and the standard errors leave that out. The potential feels no long-range field, and nothing keeps a film unpolarised. So a stack's barriers are for the film's middle, between faces whose own can differ by 2 eV. An insulator that is grown on a sheet may meet it quite differently, and its screening of the sheet's gap isn't included.", "A stack has a gap if r²SCAN gives it over 0.3 eV at its one k-point. The others are averaged in, and the mean is unsound if they are the majority.", "By our own rule, a cell is partly crystallised if its cations' strongest Bragg peak is over half a perfect crystal's. Glassy ones have 0.15 to 0.4 of it, and some lie between.", "The hybrid's gaps of these glasses can miss those of real films by about 2 eV either way. Silica's is 9.9 eV against a measured 8.9 (Afanas'ev and Stesmans, 2000).", "The quick quench leaves defects in some films, such as molecules of water, or silicon with under four anions."], "this_stack": {"electron_barrier_ev": 1.979, "hole_barrier_ev": 2.067, "r2scan_gap_at_one_k_point_ev": 2.223}, "mean_of_all_stacks": {"electron_barrier_ev": 2.326, "hole_barrier_ev": 1.719, "percent_with_a_gap": 100.0}, "partly_crystallised": false, "strongest_bragg_peak_of_the_cations": 0.162, "closest_pair_across_without_hydrogen": {"atoms": "Se–O", "angstrom": 3.14}, "hydrogens_on_no_anion": 0, "oxygens_with_two_or_more_hydrogens": 0, "quench_ps": 15.3, "structure_from_learned_potential": {"lattice_angstrom": [[11.424, 0.0, 0.0], [-5.712, 9.894, 0.0], [0.0, 0.0, 26.495]], "sites_fractional": [["W", 0.1576, 0.6765, 0.066], ["Se", 0.8233, 0.3422, 0.003], ["Se", 0.8244, 0.343, 0.1289], ["W", 0.3252, 0.0091, 0.0657], ["Se", 0.991, 0.6754, 0.0029], ["Se", 0.9904, 0.6761, 0.1284], ["W", 0.1576, 0.1782, 0.0651], ["Se", 0.8237, 0.8423, 0.0033], ["Se", 0.8259, 0.8438, 0.1282], ["W", 0.3233, 0.5089, 0.0664], ["Se", 0.9898, 0.176, 0.0025], ["Se", 0.9907, 0.1764, 0.1282], ["W", 0.4911, 0.8446, 0.0673], ["Se", 0.1579, 0.5095, 0.0032], ["Se", 0.1555, 0.5086, 0.1283], ["W", 0.49, 0.3423, 0.0657], ["Se", 0.1584, 0.0099, 0.0028], ["Se", 0.1594, 0.0129, 0.1266], ["W", 0.6582, 0.6764, 0.0666], ["Se", 0.3249, 0.3446, 0.0026], ["Se", 0.3239, 0.3423, 0.1287], ["W", 0.8238, 0.0101, 0.0659], ["Se", 0.4912, 0.6781, 0.0054], ["Se", 0.4906, 0.6755, 0.1294], ["W", 0.658, 0.1757, 0.0663], ["Se", 0.3252, 0.8423, 0.0034], ["Se", 0.3227, 0.843, 0.1295], ["W", 0.8243, 0.5091, 0.0659], ["Se", 0.4916, 0.1756, 0.0035], ["Se", 0.4907, 0.1765, 0.1287], ["W", 0.9915, 0.8426, 0.0653], ["Se", 0.6575, 0.5105, 0.0036], ["Se", 0.6563, 0.5074, 0.1282], ["W", 0.9897, 0.3421, 0.0655], ["Se", 0.6567, 0.0088, 0.0035], ["Se", 0.6589, 0.0105, 0.1297], ["Mg", 0.6443, 0.5148, 0.2744], ["O", 0.2687, 0.3926, 0.3248], ["O", 0.9622, 0.8665, 0.3312], ["O", 0.4842, 0.9549, 0.6282], ["Mg", 0.1265, 0.3737, 0.265], ["O", 0.1162, 0.0942, 0.7435], ["Sc", 0.8756, 0.0996, 0.5158], ["O", 0.1585, 0.5272, 0.7316], ["Sc", 0.7269, 0.4838, 0.6249], ["O", 0.8225, 0.057, 0.6885], ["Mg", 0.3235, 0.696, 0.7587], ["Mg", 0.91, 0.6833, 0.5053], ["Mg", 0.2283, 0.4237, 0.6948], ["O", 0.4273, 0.4706, 0.4267], ["O", 0.5488, 0.0701, 0.5198], ["Mg", 0.7742, 0.2635, 0.5637], ["O", 0.616, 0.3058, 0.7736], ["O", 0.9568, 0.1159, 0.3401], ["O", 0.3006, 0.0558, 0.4872], ["Mg", 0.1414, 0.7217, 0.4426], ["O", 0.063, 0.8989, 0.233], ["Sc", 0.8573, 0.7134, 0.3831], ["O", 0.4159, 0.4047, 0.8145], ["Mg", 0.7692, 0.8471, 0.4616], ["O", 0.2529, 0.8913, 0.3871], ["Mg", 0.4011, 0.5932, 0.3004], ["O", 0.0082, 0.578, 0.4929], ["Mg", 0.5266, 0.1367, 0.7351], ["O", 0.9465, 0.0192, 0.4636], ["Sc", 0.6863, 0.3791, 0.3766], ["Mg", 0.246, 0.2672, 0.7827], ["O", 0.5945, 0.0151, 0.7535], ["O", 0.4893, 0.3342, 0.2594], ["O", 0.3045, 0.5307, 0.6319], ["O", 0.6831, 0.2654, 0.3137], ["O", 0.4968, 0.7532, 0.5687], ["Sc", 0.1367, 0.3516, 0.5925], ["O", 0.818, 0.8006, 0.7307], ["Mg", 0.8104, 0.6395, 0.7589], ["Mg", 0.3749, 0.0763, 0.4185], ["Mg", 0.5691, 0.6149, 0.3828], ["O", 0.8208, 0.0286, 0.7935], ["O", 0.8156, 0.8388, 0.611], ["Sc", 0.8244, 0.2126, 0.3355], ["Mg", 0.1025, 0.9817, 0.4694], ["O", 0.6899, 0.5415, 0.4091], ["Sc", 0.9137, 0.0465, 0.6272], ["O", 0.6837, 0.5186, 0.7047], ["O", 0.3133, 0.7904, 0.487], ["O", 0.1002, 0.3034, 0.7916], ["Mg", 0.7952, 0.9203, 0.3333], ["Mg", 0.148, 0.9699, 0.3596], ["O", 0.106, 0.5807, 0.3876], ["Mg", 0.2846, 0.9142, 0.6605], ["Mg", 0.9438, 0.735, 0.2757], ["O", 0.4245, 0.3744, 0.523], ["O", 0.1093, 0.3363, 0.4317], ["O", 0.1247, 0.218, 0.2391], ["O", 0.6077, 0.3476, 0.8942], ["O", 0.2701, 0.2781, 0.6139], ["O", 0.2228, 0.4713, 0.5312], ["Sc", 0.0639, 0.623, 0.7012], ["O", 0.7905, 0.637, 0.2308], ["O", 0.4001, 0.7341, 0.3432], ["O", 0.2299, 0.595, 0.8274], ["O", 0.34, 0.3494, 0.7184], ["Mg", 0.6336, 0.0112, 0.6778], ["O", 0.8142, 0.3106, 0.4013], ["Mg", 0.506, 0.1476, 0.6297], ["Mg", 0.9869, 0.5409, 0.3249], ["O", 0.7324, 0.7943, 0.392], ["O", 0.533, 0.0317, 0.4141], ["Mg", 0.5398, 0.4584, 0.8698], ["Sc", 0.0246, 0.4258, 0.7937], ["Mg", 0.1832, 0.1059, 0.5794], ["O", 0.213, 0.7317, 0.5863], ["O", 0.6709, 0.2105, 0.6754], ["O", 0.8848, 0.2918, 0.7405], ["Sc", 0.9829, 0.8153, 0.6089], ["O", 0.8915, 0.4756, 0.665], ["Sc", 0.4047, 0.7394, 0.6421], ["O", 0.8849, 0.6208, 0.5804], ["Mg", 0.6572, 0.7231, 0.5649], ["O", 0.29, 0.7695, 0.6977], ["Mg", 0.2326, 0.7401, 0.3462], ["Mg", 0.3022, 0.2798, 0.2677], ["Sc", 0.969, 0.1483, 0.7471], ["Mg", 0.9844, 0.4147, 0.4547], ["O", 0.2808, 0.543, 0.243], ["O", 0.9947, 0.7874, 0.4392], ["O", 0.6014, 0.3102, 0.465], ["Mg", 0.1466, 0.4335, 0.3681], ["O", 0.6304, 0.3095, 0.5837], ["O", 0.8275, 0.5617, 0.3287], ["Mg", 0.2791, 0.3978, 0.4782], ["O", 0.8327, 0.9267, 0.2582], ["Sc", 0.664, 0.8723, 0.7571], ["Mg", 0.0278, 0.5649, 0.5682], ["O", 0.5776, 0.7996, 0.6824], ["O", 0.5676, 0.6013, 0.312], ["O", 0.4859, 0.5821, 0.8931], ["Sc", 0.4852, 0.1857, 0.2981], ["Sc", 0.5036, 0.936, 0.3441], ["Sc", 0.2738, 0.9102, 0.5396], ["Mg", 0.2512, 0.1778, 0.6805], ["Mg", 0.4182, 0.4497, 0.5947], ["O", 0.1095, 0.7244, 0.2925], ["Mg", 0.6857, 0.7063, 0.672], ["O", 0.6086, 0.5706, 0.6124], ["Sc", 0.0334, 0.0504, 0.2765], ["Mg", 0.7243, 0.3824, 0.8366], ["Mg", 0.7742, 0.3942, 0.7266], ["O", 0.4148, 0.9838, 0.2887], ["Mg", 0.3963, 0.5662, 0.8293], ["O", 0.7211, 0.6765, 0.5014], ["Mg", 0.0377, 0.148, 0.4076], ["O", 0.0537, 0.2676, 0.6655], ["O", 0.0712, 0.012, 0.642], ["Mg", 0.592, 0.9567, 0.5669], ["O", 0.9399, 0.5707, 0.7615], ["Sc", 0.8839, 0.2856, 0.6637], ["Mg", 0.3369, 0.3077, 0.3785], ["O", 0.9641, 0.3757, 0.5908], ["O", 0.075, 0.8864, 0.5412], ["O", 0.7244, 0.5651, 0.8288], ["O", 0.0012, 0.3817, 0.311], ["O", 0.377, 0.1004, 0.6904], ["Mg", 0.4654, 0.2077, 0.5279], ["O", 0.8473, 0.2527, 0.4967], ["Sc", 0.5783, 0.4777, 0.4751], ["Mg", 0.2294, 0.915, 0.2645], ["O", 0.0349, 0.15, 0.5612], ["Sc", 0.6713, 0.1853, 0.4587], ["O", 0.0687, 0.7979, 0.6754], ["O", 0.3358, 0.0661, 0.5873], ["O", 0.1953, 0.1213, 0.4065], ["Mg", 0.0147, 0.9175, 0.7123], ["O", 0.494, 0.7157, 0.7836], ["Mg", 0.7558, 0.1583, 0.7944], ["O", 0.2369, 0.0876, 0.2974], ["O", 0.8535, 0.3263, 0.8356], ["Mg", 0.5016, 0.9095, 0.4712], ["O", 0.7778, 0.0941, 0.5878], ["O", 0.6824, 0.9349, 0.4964], ["O", 0.4736, 0.2472, 0.3693], ["Mg", 0.5152, 0.4057, 0.7493], ["Mg", 0.31, 0.6638, 0.5396], ["O", 0.6912, 0.0137, 0.3287], ["H", 0.7753, 0.7009, 0.2126], ["H", 0.2869, 0.5939, 0.2135], ["H", 0.7792, 0.9492, 0.2367], ["H", 0.0382, 0.8896, 0.198], ["H", 0.2293, 0.6392, 0.8581], ["H", 0.7802, 0.6366, 0.8519], ["H", 0.5765, 0.2779, 0.919], ["H", 0.5122, 0.6467, 0.9197]]}, "structure_after_r2scan": {"lattice_angstrom": [[11.424, 0.0, 0.0], [-5.712, 9.894, 0.0], [0.0, 0.0, 26.495]], "sites_fractional": [["W", 0.1243, 0.7021, 0.0652], ["Se", 0.7904, 0.3681, 0.0024], ["Se", 0.7903, 0.3689, 0.1291], ["W", 0.2899, 0.0347, 0.0654], ["Se", 0.9567, 0.7012, 0.0022], ["Se", 0.9569, 0.7007, 0.1276], ["W", 0.124, 0.2037, 0.065], ["Se", 0.7901, 0.8685, 0.0023], ["Se", 0.791, 0.8682, 0.1284], ["W", 0.2906, 0.5349, 0.0655], ["Se", 0.9562, 0.2021, 0.0021], ["Se", 0.9574, 0.2021, 0.1286], ["W", 0.4572, 0.8696, 0.0663], ["Se", 0.1236, 0.5347, 0.0024], ["Se", 0.1234, 0.5352, 0.1283], ["W", 0.4562, 0.3685, 0.0651], ["Se", 0.124, 0.0361, 0.0021], ["Se", 0.1243, 0.0383, 0.1274], ["W", 0.624, 0.7016, 0.0656], ["Se", 0.2906, 0.3696, 0.0018], ["Se", 0.2905, 0.3686, 0.1286], ["W", 0.7907, 0.0353, 0.0656], ["Se", 0.4571, 0.7035, 0.0033], ["Se", 0.4574, 0.7018, 0.1288], ["W", 0.6244, 0.2023, 0.0659], ["Se", 0.2911, 0.8687, 0.0025], ["Se", 0.2893, 0.8686, 0.1291], ["W", 0.7895, 0.5341, 0.0654], ["Se", 0.4566, 0.2007, 0.003], ["Se", 0.4564, 0.2019, 0.1286], ["W", 0.9573, 0.8688, 0.065], ["Se", 0.6239, 0.5353, 0.0025], ["Se", 0.6222, 0.5336, 0.1284], ["W", 0.9562, 0.3681, 0.0656], ["Se", 0.6237, 0.0354, 0.0029], ["Se", 0.6248, 0.036, 0.1291], ["Mg", 0.6493, 0.5055, 0.2741], ["O", 0.2718, 0.3827, 0.3244], ["O", 0.9663, 0.8563, 0.3308], ["O", 0.4943, 0.9501, 0.6272], ["Mg", 0.1294, 0.3624, 0.2661], ["O", 0.1281, 0.0914, 0.744], ["Sc", 0.8849, 0.0945, 0.5157], ["O", 0.1693, 0.5249, 0.7327], ["Sc", 0.7376, 0.4769, 0.6257], ["O", 0.834, 0.0547, 0.6887], ["Mg", 0.3366, 0.6955, 0.7588], ["Mg", 0.9197, 0.6791, 0.5064], ["Mg", 0.2399, 0.4218, 0.6962], ["O", 0.4331, 0.4611, 0.4268], ["O", 0.5428, 0.0539, 0.5187], ["Mg", 0.7881, 0.2598, 0.5652], ["O", 0.6282, 0.3018, 0.7748], ["O", 0.9628, 0.1057, 0.3394], ["O", 0.3061, 0.0484, 0.4864], ["Mg", 0.1455, 0.7117, 0.4427], ["O", 0.0689, 0.8897, 0.2319], ["Sc", 0.8624, 0.7026, 0.383], ["O", 0.4286, 0.4033, 0.816], ["Mg", 0.774, 0.8405, 0.4611], ["O", 0.2596, 0.8841, 0.3855], ["Mg", 0.4041, 0.5849, 0.2997], ["O", 0.0132, 0.5686, 0.4932], ["Mg", 0.5398, 0.1347, 0.7345], ["O", 0.9532, 0.0103, 0.4637], ["Sc", 0.687, 0.3641, 0.3778], ["Mg", 0.2582, 0.2654, 0.7834], ["O", 0.6058, 0.0118, 0.7529], ["O", 0.4941, 0.3247, 0.2578], ["O", 0.3153, 0.5266, 0.6328], ["O", 0.6869, 0.2546, 0.314], ["O", 0.5073, 0.7467, 0.5678], ["Sc", 0.1471, 0.346, 0.5939], ["O", 0.8288, 0.7981, 0.7308], ["Mg", 0.8221, 0.638, 0.76], ["Mg", 0.3805, 0.0686, 0.4177], ["Mg", 0.5736, 0.6043, 0.3822], ["O", 0.8326, 0.0271, 0.7935], ["O", 0.8252, 0.8321, 0.6108], ["Sc", 0.8272, 0.2015, 0.3357], ["Mg", 0.1089, 0.9731, 0.4698], ["O", 0.6941, 0.5303, 0.4083], ["Sc", 0.921, 0.0388, 0.6268], ["O", 0.6961, 0.5144, 0.7061], ["O", 0.3179, 0.7797, 0.4857], ["O", 0.1133, 0.3025, 0.7925], ["Mg", 0.8011, 0.91, 0.3333], ["Mg", 0.1522, 0.9615, 0.3595], ["O", 0.1094, 0.571, 0.3872], ["Mg", 0.2968, 0.9112, 0.6602], ["Mg", 0.9482, 0.7243, 0.2756], ["O", 0.4335, 0.366, 0.5228], ["O", 0.1135, 0.3263, 0.4321], ["O", 0.1293, 0.2092, 0.2383], ["O", 0.6206, 0.3509, 0.8965], ["O", 0.2794, 0.2727, 0.6144], ["O", 0.2346, 0.4638, 0.5322], ["Sc", 0.0755, 0.6209, 0.7022], ["O", 0.7913, 0.6389, 0.2308], ["O", 0.4059, 0.7272, 0.3427], ["O", 0.2421, 0.5958, 0.828], ["O", 0.3523, 0.3469, 0.7192], ["Mg", 0.6446, 0.0067, 0.6768], ["O", 0.8175, 0.2967, 0.4016], ["Mg", 0.517, 0.1428, 0.6287], ["Mg", 0.9907, 0.5306, 0.3244], ["O", 0.7371, 0.7835, 0.3918], ["O", 0.5392, 0.0247, 0.4122], ["Mg", 0.5547, 0.4628, 0.8708], ["Sc", 0.0366, 0.4246, 0.7952], ["Mg", 0.1926, 0.1007, 0.5798], ["O", 0.2245, 0.727, 0.5856], ["O", 0.6831, 0.2078, 0.6745], ["O", 0.8967, 0.29, 0.742], ["Sc", 0.9938, 0.8105, 0.609], ["O", 0.9041, 0.4735, 0.6664], ["Sc", 0.4157, 0.7349, 0.6417], ["O", 0.8944, 0.6151, 0.5815], ["Mg", 0.6668, 0.7138, 0.5658], ["O", 0.3021, 0.7659, 0.6972], ["Mg", 0.2369, 0.7305, 0.3461], ["Mg", 0.3064, 0.269, 0.268], ["Sc", 0.9819, 0.1475, 0.7473], ["Mg", 0.9879, 0.4052, 0.4548], ["O", 0.2754, 0.5374, 0.2444], ["O", 0.0011, 0.7784, 0.4388], ["O", 0.6055, 0.2985, 0.4627], ["Mg", 0.1501, 0.4239, 0.3686], ["O", 0.6428, 0.3045, 0.5826], ["O", 0.8322, 0.5528, 0.3275], ["Mg", 0.2851, 0.3874, 0.4786], ["O", 0.8352, 0.9172, 0.2571], ["Sc", 0.6776, 0.8708, 0.7565], ["Mg", 0.0381, 0.5603, 0.5685], ["O", 0.5897, 0.7966, 0.682], ["O", 0.5685, 0.5884, 0.3113], ["O", 0.4952, 0.583, 0.8947], ["Sc", 0.4909, 0.1771, 0.2968], ["Sc", 0.5087, 0.9287, 0.3425], ["Sc", 0.2891, 0.907, 0.5389], ["Mg", 0.2631, 0.1752, 0.681], ["Mg", 0.4272, 0.4444, 0.5947], ["O", 0.1144, 0.7137, 0.2916], ["Mg", 0.6956, 0.7006, 0.6724], ["O", 0.6179, 0.5622, 0.6133], ["Sc", 0.0373, 0.0404, 0.2756], ["Mg", 0.7355, 0.3798, 0.838], ["Mg", 0.7874, 0.3939, 0.7281], ["O", 0.4208, 0.9763, 0.2862], ["Mg", 0.4066, 0.5643, 0.8296], ["O", 0.7284, 0.6696, 0.5013], ["Mg", 0.0432, 0.1385, 0.4072], ["O", 0.0655, 0.2651, 0.6673], ["O", 0.0798, 0.0065, 0.6421], ["Mg", 0.5993, 0.9499, 0.565], ["O", 0.9515, 0.5688, 0.7631], ["Sc", 0.8963, 0.2837, 0.6655], ["Mg", 0.3418, 0.2994, 0.3787], ["O", 0.975, 0.3708, 0.5921], ["O", 0.084, 0.8776, 0.541], ["O", 0.738, 0.5644, 0.8305], ["O", 0.003, 0.3699, 0.3117], ["O", 0.3894, 0.0978, 0.6901], ["Mg", 0.4712, 0.2002, 0.5272], ["O", 0.8524, 0.2457, 0.4974], ["Sc", 0.5862, 0.4694, 0.4749], ["Mg", 0.2334, 0.9052, 0.2646], ["O", 0.0436, 0.1444, 0.5618], ["Sc", 0.6752, 0.1718, 0.4598], ["O", 0.0802, 0.794, 0.6759], ["O", 0.3448, 0.0611, 0.5872], ["O", 0.2013, 0.1134, 0.406], ["Mg", 0.0264, 0.9148, 0.7126], ["O", 0.5068, 0.7133, 0.7839], ["Mg", 0.7664, 0.1556, 0.7949], ["O", 0.2396, 0.0771, 0.2966], ["O", 0.8646, 0.323, 0.8372], ["Mg", 0.5044, 0.8983, 0.4685], ["O", 0.7853, 0.0841, 0.5865], ["O", 0.6894, 0.9356, 0.4927], ["O", 0.4767, 0.2384, 0.3677], ["Mg", 0.5274, 0.4025, 0.7502], ["Mg", 0.319, 0.6567, 0.5391], ["O", 0.6962, 0.0023, 0.3272], ["H", 0.7749, 0.7116, 0.222], ["H", 0.2703, 0.5984, 0.2209], ["H", 0.7808, 0.9491, 0.2412], ["H", 0.0337, 0.8687, 0.1982], ["H", 0.2421, 0.6407, 0.8587], ["H", 0.7981, 0.6348, 0.8533], ["H", 0.5766, 0.2704, 0.9164], ["H", 0.5347, 0.6625, 0.9152]]}, "definitions": "The barrier for holes is the channel's valence edge less the insulator's, and that for electrons is the insulator's conduction edge less the channel's. By our own rule, the glass's valence edge passes over one filled level for every 20 anions, which in oxides usually puts it 0.2 to 0.7 eV under the highest, and with nitrogen can put it further. Its conduction edge passes over up to as many empty levels that are spread over fewer than ten atoms.", "run_times": ["r²SCAN and HSE06 on the channel in our DFT code, 2 runs (3 to 12 atoms): 24 to 45 s each on 16 vCPUs (AMD EPYC, Intel Xeon).", "melt, quench and vibrations of the glass with PET-MAD, 6 runs (129 atoms): 1,053 to 1,224 s each on 4 vCPUs (Intel Xeon).", "r²SCAN relaxation of the glass in our DFT code, 6 runs (129 atoms): 95 to 346 s each on 16 vCPUs (AMD EPYC, Intel Xeon).", "levels of the glass in our DFT code, once with HSE06 and twice with dielectric-dependent PBE0, 6 runs (129 atoms): 349 to 527 s each on 16 vCPUs (AMD EPYC).", "melt and quench of the film with PET-MAD, 16 runs (156 atoms): 1,357 to 3,594 s each on 4 vCPUs (AMD EPYC, Intel Xeon).", "relaxation of the sheet on the film with PET-MAD and D3, 16 runs (192 atoms): 542 to 952 s each on 4 vCPUs (AMD EPYC).", "r²SCAN+rVV10 relaxation of the stack in our DFT code, 16 runs (192 atoms): 79 to 324 s each on 16 vCPUs (AMD EPYC, Intel Xeon)."]}